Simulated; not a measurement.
{"formula": "Y3ScPd12", "space_group": "P4/mmm", "property": "optical response and colour of a metal", "method": {"name": "r²SCAN", "program": "dft", "known_error": "In our tests on 21 metals, its reflectance near 633 nm missed the measured one by 4 percentage points in the median, but by 19 to 28 in copper, TiN and AuAl₂, and in an earlier test by 38 in VN."}, "notes": ["The spectrum is that of independent particles, without local fields or spin–orbit coupling. The free electrons' damping isn't calculated, but taken as 0.1 eV. The transitions between bands are smeared by 0.1 eV, and their lifetimes, which would smooth peaks and dips, are left out.", "A reflectance is a flat surface's at normal incidence, and the colour is that of its mirror reflection in daylight. They and ε are means over polarisations. The film is free-standing and has that mean ε, and the sunlight is AM1.5G. The sphere is far smaller than the wavelength, and a value for a range is a mean over photon energy.", "The lowest plasmon is taken as the first energy at which ε₁ rises through zero with an ε₂ under 2, or under 5 if that zero is sharp. The strongest peak of energy loss can lie far higher. Over 8 eV ε₁ often grazes zero, so the plasmon can be many eV wide, and another zero could have counted. Its energy hasn't been tested against measurement."], "values": {"unscreened_plasma_energy_of_free_electrons_eV": 4.46, "polarisation_of_plasmon_and_onset": "none, as they are those of the mean ε", "lowest_plasmon_eV": 9.46, "interband_onset_eV": null, "reflectance_percent": {"450 nm": 61, "550 nm": 52, "633 nm": 46, "650 nm": 45}, "permittivity_at_633_nm": {"ε1": 19, "ε2": 15}, "interband_ε2": {"0.5 eV": 2.9, "0.75 eV": 1.7, "1 eV": 8.9, "1.25 eV": 9.8, "1.5 eV": 7.4, "2 eV": 16, "3 eV": 20, "5 eV": 9.3}, "colour_CIELAB": {"L*": 77, "a*": -1, "b*": -8, "C*": 8}, "sunlight_absorbed_by_an_opaque_piece_percent": 50, "daylight_through_a_10_nm_film_percent": 17, "width_of_hyperbolic_range_eV": 0.0, "absorption_of_a_small_sphere_in_water_um2_per_um3": {"400 to 700 nm": 8.0, "700 to 1350 nm": 5.6}, "mean_interband_ε2_from_800_to_2500_nm": 6.4}, "structure": {"cell": {"a": 4.072, "c": 16.221}, "sites": [["Y", "1a", 0, 0, 0], ["Y", "2g", 0, 0, 0.2543], ["Sc", "1b", 0, 0, 0.5], ["Pd", "1c", 0.5, 0.5, 0], ["Pd", "1d", 0.5, 0.5, 0.5], ["Pd", "2h", 0.5, 0.5, 0.254], ["Pd", "4i", 0, 0.5, 0.127], ["Pd", "4i", 0, 0.5, 0.3819]], "relaxed_in": "r²SCAN", "starting_structure": "a calculated one from the Alexandria database"}, "ground_state": {"method": "r²SCAN", "program": "dft", "energy_above_hull_meV_per_atom": 3, "magnetic_order": "none"}, "notes_on_the_results": {"notes": ["The mean ε₁ first rises through zero at 0.90 eV, but with an ε₂ of 5.9 that is too damped to count as a plasmon. The lowest zero that is sharp, or has little loss, is the plasmon at 9.46 eV.", "Up to 8 eV, the mean ε₂ of the transitions between bands has local peaks of 15 at 1.1 eV, 32 at 2.6 eV and 14 at 4.2 eV. It is already over 1 at 0.3 eV, the lowest energy that is looked at, so no onset is given. A clear window, in which it stays under 1 just above the plasmon, is looked for only where the plasmon lies under 5 eV.", "Between 0.5 and 5 eV, a small sphere of it in water absorbs with its most prominent peak at 0.87 eV, where its cross-section for each volume is 17 μm² per μm³ and ε is −3.6 + 5.3i for the polarisation that absorbs most. By 5 eV that cross-section has risen further, to 58. The sphere's plasmon needs ε₁ near −3.5 and a small ε₂."]}, "run_times": {"this_property": ["r²SCAN single point with independent-particle optics (16 atoms, 256 k-points, 128-point k-mesh for the optics, 292 bands, k·p interpolation between the k-points): 9.8 min on 4 vCPUs (Intel Xeon)."]}}